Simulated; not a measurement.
{"formula": "FeWO4", "space_group": "P2/c", "property": "each d shell's own U and V, and the gap and moments with them", "method": {"name": "linear response for U and V, starting from the crystal as relaxed in r²SCAN+U (U = 2.5 eV on Fe and 3 eV on W)", "program": "dft", "settings": {"element": "Fe"}, "run_in": "PBEsol+U+V", "as_run": ["The DFT code calculated U and V by linear response in PBEsol, in the ground state's magnetic order and with no atom moved, and repeated that until they were self-consistent."], "by_quantity": ["band gap, spin moment of Fe: PBEsol with its own U and V"], "in_general": "U, the repulsion within a d shell, and V, that with the ligands' p shells, come from their occupations' response to shifted levels, self-consistently in PBEsol, on the ground state's structure and magnetic order. A U belongs to its functional and orbitals, here the 2+ ions'. Gaps missed measured ones by 0.7 eV on average. A 3d oxide's valence top can be falsely O p, as in LiCoO₂. The DFT code calculates the states, their responses and each U and V. Our own scripts take means, gaps and orbitals' shares from its outputs, and the middle of any V that it gives only as a range.", "caveats": ["U and V are calculated, but the orbitals on which they act were chosen here partly for giving gaps nearer to some measured ones, perhaps including this crystal's."]}, "notes": ["The DFT code calculated U and V by linear response in PBEsol, in the ground state's magnetic order and with no atom moved, and repeated that until they were self-consistent."], "structure": {"cell": {"a": 4.763, "b": 5.686, "c": 4.995, "beta": 90.16}, "sites": [["Fe", "2e", 0, 0.1719, 0.25], ["W", "2f", 0.5, 0.68, 0.25], ["O", "4g", 0.2456, 0.1247, 0.6069], ["O", "4g", 0.2888, 0.3911, 0.0652]], "relaxed_in": "r²SCAN+U (U = 2.5 eV on Fe and 3 eV on W)", "starting_structure": "a measured one from the Crystallography Open Database"}, "values": {"mean_U_by_linear_response_in_eV": 7.84, "mean_V_to_the_ligands_by_linear_response_in_eV": 1.11, "band_gap_by_PBEsol+U+V_in_eV": 3.58, "largest_moment_of_an_atom_by_PBEsol+U+V_in_μB": 3.45, "d_share_of_the_valence-band_top_by_PBEsol+U+V_in_%": 20}, "notes_on_the_results": {"notes": ["U: Fe 7.84 and W 3.72 eV. V: Fe–O 1.23 eV at 2.08 Å and 1.08 eV at 2.17 Å, with 1.03 eV at lengths between; W–O 0.96 eV at 1.79 Å and 0.71 eV at 2.13 Å, with 0.88 eV at lengths between.", "Raising the d levels of one Fe atom drives electrons out of its shell at 0.0448 per eV with the potential held, and at 0.0339 once the other electrons have responded. U is roughly the difference of those two rates' reciprocals.", "Occupations of the natural d orbitals, out of 1: Fe, 6.14 electrons, majority 0.99 × 5 and minority 0.98, 0.07 × 2, 0.02 × 2; W, 3.53 electrons, 0.39 × 2, 0.34 × 2, 0.32 of each spin.", "Band gap: U and V give 3.58 eV, the same U alone gives 3.27 eV, and plain PBEsol gives none.", "Moments within atomic spheres, with U and V, with the same U alone and with neither, in turn: Fe 3.45, 3.47 and 3.32 μB.", "Within 0.3 eV of the k-mesh's band edges, the valence band is 78% O p and 19% Fe d, and the conduction band 72% W d, 19% O p and 3% Fe d. Here d is counted on the 2+ ions' orbitals. So large a U sinks the filled d levels too far: the top came out mostly O p even in oxides whose real top is a 3d shell's, such as LiCoO₂, so this can't show whether the real top is d or p."]}, "run_times": {"this_calculation": ["PBEsol+U+V self-consistent Hubbard parameters by DFPT with ground states and bands (24 atoms, 8 k-points, 4-point q-mesh, spin-polarised): 8.9 min on 32 vCPUs (Intel Xeon)."]}}